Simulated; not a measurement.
{"formula": "Mn3FeSi4", "space_group": "R3", "property": "surface energy and work function", "of": {"face": "(1 0 -1 1)", "terminations": ["Fe, with Si at 0.09 Å beneath it as cut", "MnSi, with MnSi at 0.94 Å and Mn at 2.22 Å beneath it as cut"]}, "method": {"name": "r²SCAN on a slab", "program": "dft", "known_error": "In our r²SCAN tests on four faces of Fe and Ni, work functions were 0.25 to 1.0 eV too low, and Fe's mean surface energy matched measurement; other magnets' are untested."}, "notes": ["Those differ slightly, which adds to the error of any difference between the runs, and can by itself fail a check.", "The slab was started in the crystal's magnetic order, and no other was tried at the face.", "The surface stress is rough: in our test on one face of a metal, it went from 0.8 to 1.9 N/m with the mesh and the thickness.", "The moments are sizes, for each element's outermost atoms, however deep those lie. Each is within a sphere whose radius is about 0.4 of its atom's shortest bond, so a change in that bond at the face changes the value by that alone.", "The cut breaks 19.5 Mn–Si (2.32 to 2.52 Å), 14.6 Mn–Fe (2.77 to 2.81 Å), 9.8 Fe–Si (2.25 to 2.39 Å) and 4.9 Mn–Mn (2.77 Å) bonds per nm², for the two new faces together.", "The slab's two sides differ, so its energy and stress are their means, and any pair of numbers is in the order of the terminations.", "The slab is bare and stoichiometric. A learned potential (PET-OMat) chose its cut and starting positions, from which r²SCAN relaxed it, with its middle held. A reconstruction may have been missed, and no other thickness was tried.", "The remaining notes are on the crystal's structure and ground state.", "r²SCAN puts the magnetic metals Cr, Fe and Co too low in energy beside many of their compounds, so one that has been made can seem unstable, most of all where that element is among its competing phases.", "r²SCAN can give a metal moments that are too large, or that the real one lacks, and can choose the wrong order."], "values": {"mean_surface_energy_J_per_m2": 1.9, "work_function_eV": [4.49, 4.4], "mean_tensile_surface_stress_averaged_over_directions_N_per_m": 1.6, "outer_atoms_move_out_from_slab_middle_A": [{"Fe": -0.15}, {"Si": 0.03, "Mn": 0.01}], "moment_within_spheres_of_topmost_atoms_μB": [{"Fe": 2.47, "Mn": 2.31}, {"Fe": 1.6, "Mn": 3.24}], "their_moment_within_spheres_in_the_crystal_μB": [{"Fe": 1.57, "Mn": 2.11}, {"Fe": 1.57, "Mn": 2.11}]}, "structure": {"cell": {"a": 6.421, "c": 7.794}, "sites": [["Mn", "9b", 0.0199, 0.7624, 0], ["Fe", "3a", 0, 0, 0.5158], ["Si", "3a", 0, 0, 0.2274], ["Si", "9b", 0.106, 0.3984, 0.4295]], "relaxed_in": "r²SCAN", "starting_structure": "a calculated one from the Open Quantum Materials Database", "slab": {"atoms": 24, "thickness_A": 13.6, "surface_cell": {"a": 4.53, "b": 4.53, "gamma": 90.3}}}, "ground_state": {"method": "r²SCAN", "program": "dft", "energy_above_hull_meV_per_atom": 21, "magnetic_order": "ferromagnetic"}, "notes_on_the_results": {"notes": ["Another cut of this face gives 1.83 J/m², as the mean of its two sides."]}, "run_times": {"this_property": ["The learned potential PET-OMat, first guess at the structure, which DFT may not use (8 atoms): 11 s on 4 vCPUs (AMD EPYC).", "The learned potential PET-OMat, screening and relaxations of candidate slabs, 3 runs (at most 96 atoms): from 58 s (1 face) to 2.6 min (12 faces) on 16 vCPUs, summing to 5.4 min.", "r²SCAN relaxation in a fixed cell (24 atoms, 64 k-points, spin-polarised, cell with vacuum, 6 steps): 8 s on one H100 GPU.", "r²SCAN relaxation in a fixed cell, 2 runs (spin-polarised, cell with vacuum, 6 steps): 84 s (24 atoms, 64 k-points) and 3.7 min (32 atoms, 48 k-points) on 16 vCPUs (AMD EPYC).", "r²SCAN single point, 2 runs (24 atoms, 144 k-points, spin-polarised, cell with vacuum): 21 to 22 s each on one H100 GPU.", "r²SCAN single point (32 atoms, 108 k-points, spin-polarised, cell with vacuum): 6.2 min on 16 vCPUs (AMD EPYC).", "r²SCAN single point (8 atoms, 2,160 k-points, spin-polarised): 6 s on one H100 GPU.", "r²SCAN single point, 2 runs (8 atoms, 2,268 k-points, spin-polarised): 69 s to 1.7 min each on 16 vCPUs (AMD EPYC).", "r²SCAN relaxation in a fixed cell, 3 runs (spin-polarised, cell with vacuum, 7 steps): from 3.2 min (32 atoms, 48 k-points) to 5.3 min (64 atoms, 25 k-points) on 16 vCPUs (AMD EPYC), summing to 13 min.", "r²SCAN single point, 5 runs (spin-polarised): from 2.4 min (16 atoms, 1,260 k-points) to 6.6 min (64 atoms, 60 k-points, cell with vacuum) on 16 vCPUs (AMD EPYC), summing to 20 min.", "Together these used 14 vCPU-hours and 57 s of an H100.", "These runs were for 6 cuts of its faces together."]}}